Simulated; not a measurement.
{"formula": "Na3Li2SbO5", "space_group": "C2/m", "property": "electric field gradients and quadrupole couplings", "method": {"name": "r²SCAN", "program": "dft", "known_error": "In our tests on 74 crystals, 83 quadrupole couplings of various elements lay typically 10% from the measured ones, and within 25% four times in five, though small ones can be far off."}, "notes": ["The gradients are for atoms at rest. Vzz is the tensor's principal value of largest size. A coupling is the size of eQVzz/h, for the isotope's tabulated quadrupole moment Q (Stone, IAEA, INDC(NDS)-0833, 2021). A site's number counts its element's sites in the structure's order.", "Spin–orbit coupling is left out, which can move the gradients at and beside Sb. In our tests it moved some heavy elements' by next to nothing, and Bi's in Bi₂Se₃ by over half.", "The remaining notes are on the crystal's structure and ground state.", "The gap in r²SCAN is typically 20 to 30% too narrow, by our tests."], "values": {"sites": {"Na1": {"Vzz_1e21_V_per_m2": 3.97, "asymmetry": 0.56, "isotope": "23Na", "quadrupole_coupling_size_MHz": 9.98, "highest_NQR_line_MHz": 5.25}, "Na2": {"Vzz_1e21_V_per_m2": -2.56, "asymmetry": 0.32, "isotope": "23Na", "quadrupole_coupling_size_MHz": 6.43, "highest_NQR_line_MHz": 3.27}, "Li": {"Vzz_1e21_V_per_m2": 0.121, "asymmetry": 0.09, "isotope": "7Li", "quadrupole_coupling_size_MHz": 0.117, "highest_NQR_line_MHz": 0.059}, "Sb": {"Vzz_1e21_V_per_m2": 23.1, "asymmetry": 0.07, "Vzz_axis": "along b (towards a neighbouring O)", "isotope": "121Sb", "quadrupole_coupling_size_MHz": 303, "highest_NQR_line_MHz": 90.8}, "O1": {"Vzz_1e21_V_per_m2": 11.5, "asymmetry": 0.17, "isotope": "17O", "quadrupole_coupling_size_MHz": 7.12, "highest_NQR_line_MHz": 2.12}, "O2": {"Vzz_1e21_V_per_m2": 8.26, "asymmetry": 0.31, "isotope": "17O", "quadrupole_coupling_size_MHz": 5.11, "highest_NQR_line_MHz": 1.51}, "O3": {"Vzz_1e21_V_per_m2": 9.64, "asymmetry": 0.21, "isotope": "17O", "quadrupole_coupling_size_MHz": 5.97, "highest_NQR_line_MHz": 1.77}}}, "structure": {"cell": {"a": 10.134, "b": 4.226, "c": 6.348, "beta": 107.93}, "sites": [["Na", "2a", 0, 0, 0], ["Na", "4i", 0.2996, 0, 0.1646], ["Li", "4i", 0.3086, 0, 0.6125], ["Sb", "2c", 0, 0, 0.5], ["O", "2d", 0, 0.5, 0.5], ["O", "4i", 0.1447, 0, 0.3517], ["O", "4i", 0.1484, 0, 0.7898]], "relaxed_in": "r²SCAN", "starting_structure": "a calculated one, made by putting other elements into a structure from the Materials Project or the Crystallography Open Database and relaxing it with the learned potential PET-OMat"}, "ground_state": {"method": "r²SCAN", "program": "dft", "energy_above_hull_meV_per_atom": 49, "magnetic_order": "none"}, "notes_on_the_results": {"notes": ["By Löwdin's projections, Sb's p orbital along the axis of Vzz holds 0.61 electrons, and the two across it 0.62 each on average. These counts move charge from anions to cations, so they compare only between sites with like neighbours, and to about 0.03 electron. In our tests an imbalance of under 0.2 electron followed the gradient poorly."]}, "run_times": {"this_property": ["r²SCAN single point with electric field gradients (11 atoms, 288 k-points): 23 s on 4 vCPUs (Intel Xeon).", "r²SCAN single point (11 atoms, 288 k-points): 31 s on 4 vCPUs (Intel Xeon).", "Together these used 3.6 vCPU-minutes."]}}